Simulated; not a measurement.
{"material": "amorphous Mg₀.₈P₀.₂O₁.₃ on InAs", "family": "amorphous insulators on silicon, germanium and other cubic channels", "design": {"channel": "InAs", "host": "Mg", "guest": "P", "share": 0.2, "nitrogen": 0}, "what": "one periodic stack of amorphous Mg₀.₈P₀.₂O₁.₃ and InAs(001), with two interfaces", "formula": "In48Mg64As40O116P16", "method": "A stack is periodic, with two abrupt interfaces on InAs(001), and has no native oxide, interlayer, hydrogen or fixed charge. Both of the channel's faces end in In. The insulator has just enough extra anions to take the electrons of the faces' cut bonds. The insulator was melted and quenched between the faces by the learned potential PET-MAD, with every mass set to 25 u, under restraints that keep the channel whole, its back bonds free of anions, the anions apart and the film unpolarised. Then r²SCAN relaxed it for up to about eight steps at one k-point, with the channel's inner planes held, and lined up the two sides by the potentials at their atoms. The insulator's edges are medians over 6 cells of the glass alone, which PET-MAD quenched and r²SCAN relaxed. They are from PBE0 with 1/ε∞ of exact exchange, in one snapshot of PET-MAD's zero-point and 300 K vibrations. The channel's edges are HSE06's at r²SCAN's lattice, with the valence edge raised as spin–orbit coupling raises r²SCAN's. The code is our DFT code, but for the channel's lattice and spin–orbit shift and the glass's ε∞, which are VASP's.", "check_against_measurements": {"summary": "This method failed its check, against internal photoemission from one group on 12 channels and photoemission from seven groups on silicon. Between channels, a change in the insulator's conduction edge over the channel's valence edge was 0.68 eV off (root mean square), where 0.5 was allowed and predicting no change gives 0.70. A change of insulator was 0.69 eV off for electrons, against 0.64, and 0.87 for holes, against 0.92. Without silica, both were about twice as far off as predicting no change. Against internal photoemission, the conduction edges of insulators other than silica lay 0.5 eV too low on silicon, on average, and 0.5 eV too high on germanium. Barriers for holes were 0.7 eV too high on average, and Al₂O₃'s and HfO₂'s on silicon 0.9 to 2.3 eV too high. Nine of the alloy channels weren't compared, SiGe among them. The channel's gap, which the barrier for electrons subtracts, is unchecked, as are the density, the permittivity and the bonds.", "properties": {}}, "caveats": ["The potential feels no long-range field, and it sets where the ions near the interface end up, and so the interface's dipole. Melting eight pairs again in r²SCAN moved their mean barriers by up to 0.7 eV, and the standard errors leave that out.", "A stack has a gap if r²SCAN gives it over 0.3 eV at its one k-point. The others are averaged in, and the mean is unsound if they are the majority.", "By our own rule, a cell is partly crystallised if its cations' strongest Bragg peak is over half a perfect crystal's. Glassy ones have 0.15 to 0.4 of it, and some lie between.", "The hybrid's gaps of these glasses can miss those of real films by about 2 eV either way. Silica's is 9.9 eV against a measured 8.9 (Afanas'ev and Stesmans, 2000)."], "this_stack": {"electron_barrier_ev": 3.49, "hole_barrier_ev": 3.145, "r2scan_gap_at_one_k_point_ev": 1.051}, "mean_of_all_stacks": {"electron_barrier_ev": 3.631, "hole_barrier_ev": 3.005, "percent_with_a_gap": 100.0}, "partly_crystallised": false, "strongest_bragg_peak_of_the_cations": 0.206, "mean_atom_of_the_channel_faces": {"bonds_to_insulator_anions": 2.312, "bonds_to_insulator_cations": 0.562, "bonds_along_the_face": 0.0, "share_with_under_four_bonds": 0.0}, "largest_force_left_ev_angstrom": 0.171, "quench_ps": 13.8, "structure_from_learned_potential": {"lattice_angstrom": [[12.219, 0.0, 0.0], [0.0, 12.219, 0.0], [0.0, 0.0, 33.627]], "sites_fractional": [["In", 0.9977, 0.0091, 0.4383], ["In", 0.2737, 0.2821, 0.4504], ["In", 0.0367, 0.5526, 0.4563], ["In", 0.2423, 0.7816, 0.4634], ["In", 0.5561, 0.0375, 0.4543], ["In", 0.7452, 0.2695, 0.469], ["In", 0.4717, 0.4988, 0.4506], ["In", 0.7895, 0.7907, 0.4624], ["As", 0.1247, 0.392, 0.4094], ["As", 0.3925, 0.133, 0.412], ["As", 0.1376, 0.8808, 0.4051], ["As", 0.3668, 0.6499, 0.4107], ["As", 0.6275, 0.3824, 0.4139], ["As", 0.861, 0.1458, 0.4059], ["As", 0.6426, 0.8799, 0.4107], ["As", 0.8812, 0.6425, 0.4121], ["In", 0.0029, 0.2577, 0.3634], ["In", 0.2639, 0.011, 0.3627], ["In", 0.0048, 0.7531, 0.362], ["In", 0.2567, 0.511, 0.3639], ["In", 0.5104, 0.2572, 0.3633], ["In", 0.7551, 0.0054, 0.3615], ["In", 0.5047, 0.7555, 0.3648], ["In", 0.7551, 0.5056, 0.3658], ["As", 0.125, 0.125, 0.3179], ["As", 0.375, 0.375, 0.3179], ["As", 0.125, 0.625, 0.3179], ["As", 0.375, 0.875, 0.3179], ["As", 0.625, 0.125, 0.3179], ["As", 0.875, 0.375, 0.3179], ["As", 0.625, 0.625, 0.3179], ["As", 0.875, 0.875, 0.3179], ["In", 0.0, 0.0, 0.2725], ["In", 0.25, 0.25, 0.2725], ["In", 0.0, 0.5, 0.2725], ["In", 0.25, 0.75, 0.2725], ["In", 0.5, 0.0, 0.2725], ["In", 0.75, 0.25, 0.2725], ["In", 0.5, 0.5, 0.2725], ["In", 0.75, 0.75, 0.2725], ["As", 0.125, 0.375, 0.2271], ["As", 0.375, 0.125, 0.2271], ["As", 0.125, 0.875, 0.2271], ["As", 0.375, 0.625, 0.2271], ["As", 0.625, 0.375, 0.2271], ["As", 0.875, 0.125, 0.2271], ["As", 0.625, 0.875, 0.2271], ["As", 0.875, 0.625, 0.2271], ["In", 0.0, 0.25, 0.1817], ["In", 0.25, 0.0, 0.1817], ["In", 0.0, 0.75, 0.1817], ["In", 0.25, 0.5, 0.1817], ["In", 0.5, 0.25, 0.1817], ["In", 0.75, 0.0, 0.1817], ["In", 0.5, 0.75, 0.1817], ["In", 0.75, 0.5, 0.1817], ["As", 0.125, 0.125, 0.1363], ["As", 0.375, 0.375, 0.1363], ["As", 0.125, 0.625, 0.1363], ["As", 0.375, 0.875, 0.1363], ["As", 0.625, 0.125, 0.1363], ["As", 0.875, 0.375, 0.1363], ["As", 0.625, 0.625, 0.1363], ["As", 0.875, 0.875, 0.1363], ["In", 0.9938, 0.0058, 0.0916], ["In", 0.2501, 0.2556, 0.0879], ["In", 0.9985, 0.4972, 0.0881], ["In", 0.2562, 0.7463, 0.093], ["In", 0.501, 0.0022, 0.0902], ["In", 0.7479, 0.2552, 0.0867], ["In", 0.5081, 0.4928, 0.0874], ["In", 0.7564, 0.7425, 0.0904], ["As", 0.1253, 0.3803, 0.0393], ["As", 0.3903, 0.1368, 0.043], ["As", 0.1312, 0.8798, 0.0522], ["As", 0.3698, 0.6221, 0.0451], ["As", 0.6233, 0.3674, 0.0372], ["As", 0.8835, 0.1267, 0.0383], ["As", 0.6268, 0.8688, 0.0463], ["As", 0.8738, 0.6208, 0.0395], ["In", 0.0301, 0.2365, 0.9905], ["In", 0.2333, 0.0268, 0.0098], ["In", 0.0445, 0.7262, 0.0091], ["In", 0.2546, 0.5065, 0.991], ["In", 0.4668, 0.2543, 0.9785], ["In", 0.763, 0.9787, 0.0012], ["In", 0.5042, 0.7373, 0.0024], ["In", 0.7306, 0.5099, 0.9891], ["Mg", 0.1398, 0.2075, 0.7704], ["Mg", 0.9548, 0.1716, 0.5847], ["Mg", 0.3461, 0.8577, 0.6508], ["Mg", 0.4335, 0.067, 0.5999], ["O", 0.6293, 0.1785, 0.6057], ["Mg", 0.3237, 0.4308, 0.5337], ["O", 0.9882, 0.9536, 0.6904], ["Mg", 0.9184, 0.1393, 0.7916], ["O", 0.7802, 0.511, 0.9299], ["Mg", 0.639, 0.1648, 0.9227], ["O", 0.5534, 0.5599, 0.498], ["O", 0.5842, 0.6024, 0.9761], ["Mg", 0.0346, 0.8171, 0.5114], ["O", 0.1403, 0.6278, 0.9731], ["Mg", 0.4438, 0.5692, 0.6054], ["O", 0.4778, 0.9413, 0.6312], ["Mg", 0.8204, 0.6396, 0.8966], ["O", 0.3752, 0.5701, 0.5535], ["O", 0.1037, 0.1346, 0.4697], ["Mg", 0.6582, 0.1829, 0.5472], ["Mg", 0.3061, 0.3171, 0.8398], ["O", 0.6247, 0.4073, 0.7693], ["Mg", 0.4759, 0.1968, 0.6898], ["O", 0.841, 0.1747, 0.736], ["Mg", 0.2909, 0.0814, 0.6991], ["O", 0.1711, 0.1844, 0.7132], ["O", 0.951, 0.3373, 0.5856], ["O", 0.7917, 0.935, 0.7435], ["P", 0.8901, 0.6215, 0.5366], ["Mg", 0.5424, 0.1134, 0.77], ["O", 0.5973, 0.2918, 0.6665], ["P", 0.881, 0.587, 0.8066], ["Mg", 0.5528, 0.9619, 0.6829], ["O", 0.4504, 0.0745, 0.8232], ["O", 0.0436, 0.083, 0.6221], ["Mg", 0.7497, 0.0694, 0.7072], ["O", 0.4603, 0.3199, 0.8003], ["O", 0.9928, 0.2767, 0.7613], ["O", 0.4167, 0.8562, 0.7742], ["O", 0.6718, 0.0163, 0.952], ["O", 0.1686, 0.6398, 0.6011], ["Mg", 0.2287, 0.4919, 0.7779], ["O", 0.3778, 0.3966, 0.9755], ["Mg", 0.7231, 0.1369, 0.8459], ["O", 0.2136, 0.7381, 0.6677], ["O", 0.0319, 0.0521, 0.7657], ["Mg", 0.5838, 0.4481, 0.5386], ["Mg", 0.4888, 0.4798, 0.9444], ["O", 0.3924, 0.1357, 0.7435], ["O", 0.077, 0.9044, 0.8167], ["O", 0.713, 0.9437, 0.6646], ["O", 0.7099, 0.8934, 0.5094], ["Mg", 0.5004, 0.5254, 0.8486], ["O", 0.9537, 0.5266, 0.5146], ["O", 0.1645, 0.9133, 0.5098], ["O", 0.2898, 0.9468, 0.9584], ["Mg", 0.4637, 0.6704, 0.5232], ["O", 0.6205, 0.9772, 0.7835], ["O", 0.5853, 0.4937, 0.5942], ["O", 0.1607, 0.0098, 0.9011], ["P", 0.687, 0.2421, 0.6396], ["Mg", 0.5456, 0.6917, 0.6768], ["O", 0.3189, 0.1939, 0.5074], ["O", 0.362, 0.3166, 0.6951], ["O", 0.4994, 0.8072, 0.943], ["O", 0.0421, 0.7442, 0.7298], ["Mg", 0.0239, 0.0016, 0.8656], ["O", 0.0423, 0.3199, 0.4959], ["O", 0.7988, 0.6301, 0.8383], ["O", 0.0662, 0.1543, 0.5403], ["O", 0.9677, 0.7126, 0.5517], ["O", 0.9866, 0.5391, 0.6541], ["O", 0.993, 0.6403, 0.8114], ["O", 0.9513, 0.7232, 0.9141], ["Mg", 0.183, 0.3467, 0.6993], ["Mg", 0.9971, 0.3789, 0.642], ["O", 0.8367, 0.8489, 0.9613], ["Mg", 0.405, 0.7176, 0.8101], ["Mg", 0.4095, 0.7932, 0.8927], ["O", 0.3392, 0.5571, 0.9274], ["O", 0.9733, 0.259, 0.6854], ["P", 0.9378, 0.8382, 0.934], ["O", 0.8132, 0.1051, 0.564], ["Mg", 0.9097, 0.8386, 0.7212], ["O", 0.9614, 0.1411, 0.8479], ["P", 0.4425, 0.8291, 0.731], ["O", 0.619, 0.9656, 0.57], ["Mg", 0.2246, 0.627, 0.5413], ["O", 0.2442, 0.6597, 0.7832], ["O", 0.1188, 0.6783, 0.4886], ["O", 0.1783, 0.4722, 0.5535], ["O", 0.9067, 0.1647, 0.4924], ["O", 0.4492, 0.715, 0.6314], ["O", 0.337, 0.4667, 0.8577], ["O", 0.6068, 0.3931, 0.8437], ["O", 0.2339, 0.3305, 0.7872], ["P", 0.5997, 0.8987, 0.532], ["Mg", 0.128, 0.8686, 0.7018], ["O", 0.51, 0.8066, 0.8479], ["O", 0.5905, 0.0955, 0.7107], ["Mg", 0.544, 0.8178, 0.6045], ["O", 0.8352, 0.6071, 0.7633], ["Mg", 0.5111, 0.9733, 0.9431], ["Mg", 0.6559, 0.7272, 0.8368], ["O", 0.0492, 0.7873, 0.6257], ["O", 0.2901, 0.0296, 0.5703], ["Mg", 0.8052, 0.4001, 0.5744], ["Mg", 0.0196, 0.5874, 0.7094], ["O", 0.191, 0.9208, 0.7546], ["O", 0.8468, 0.3801, 0.7209], ["P", 0.7416, 0.9429, 0.786], ["Mg", 0.7339, 0.9167, 0.9064], ["P", 0.0269, 0.1975, 0.4994], ["Mg", 0.3629, 0.3027, 0.7535], ["O", 0.8004, 0.0403, 0.8067], ["O", 0.7139, 0.337, 0.5288], ["Mg", 0.9439, 0.6541, 0.6188], ["Mg", 0.8153, 0.0296, 0.5121], ["O", 0.1587, 0.3526, 0.6414], ["Mg", 0.1013, 0.7347, 0.787], ["O", 0.7529, 0.2431, 0.8889], ["Mg", 0.6785, 0.4048, 0.9005], ["O", 0.6764, 0.1211, 0.4895], ["Mg", 0.1676, 0.1792, 0.9183], ["O", 0.3948, 0.9228, 0.7053], ["Mg", 0.5254, 0.5377, 0.7537], ["O", 0.3261, 0.4291, 0.4736], ["Mg", 0.2033, 0.0731, 0.5229], ["Mg", 0.5478, 0.9549, 0.8374], ["O", 0.5633, 0.8213, 0.7164], ["Mg", 0.0411, 0.4071, 0.5447], ["O", 0.9163, 0.9078, 0.4829], ["O", 0.4785, 0.1279, 0.9325], ["O", 0.362, 0.9572, 0.8914], ["Mg", 0.6273, 0.4517, 0.6472], ["Mg", 0.9847, 0.9358, 0.6335], ["O", 0.4694, 0.3341, 0.5222], ["O", 0.642, 0.2219, 0.8014], ["Mg", 0.2656, 0.6297, 0.7257], ["Mg", 0.4, 0.1149, 0.8788], ["O", 0.1755, 0.5846, 0.8827], ["Mg", 0.9118, 0.2381, 0.8896], ["O", 0.8443, 0.7705, 0.672], ["P", 0.2534, 0.9333, 0.9151], ["O", 0.3713, 0.4966, 0.7437], ["Mg", 0.1217, 0.6959, 0.9211], ["O", 0.2809, 0.2167, 0.8807], ["Mg", 0.3473, 0.0202, 0.785], ["P", 0.1222, 0.9846, 0.7853], ["O", 0.7503, 0.838, 0.8089], ["O", 0.8458, 0.5667, 0.575], ["O", 0.7103, 0.7591, 0.8947], ["Mg", 0.2822, 0.8806, 0.549], ["O", 0.3982, 0.7174, 0.7174], ["O", 0.56, 0.7852, 0.5465], ["O", 0.1534, 0.5027, 0.723], ["O", 0.3264, 0.7549, 0.516], ["O", 0.5671, 0.5435, 0.8983], ["O", 0.7475, 0.3466, 0.6255], ["O", 0.4854, 0.1478, 0.5507], ["O", 0.6451, 0.0263, 0.8757], ["O", 0.8801, 0.4609, 0.8102], ["O", 0.1694, 0.1475, 0.9758], ["Mg", 0.2033, 0.4857, 0.6133], ["O", 0.833, 0.89, 0.6119], ["Mg", 0.6029, 0.6807, 0.9248], ["O", 0.5345, 0.6189, 0.8027], ["O", 0.045, 0.8475, 0.9575], ["P", 0.9125, 0.2756, 0.7256], ["Mg", 0.7356, 0.0356, 0.6077], ["P", 0.2973, 0.565, 0.8844], ["O", 0.3638, 0.659, 0.8643], ["O", 0.021, 0.248, 0.9292], ["Mg", 0.7803, 0.4529, 0.7644], ["O", 0.2126, 0.9701, 0.6664], ["O", 0.5092, 0.9455, 0.5051], ["O", 0.3596, 0.1445, 0.6454], ["P", 0.7661, 0.838, 0.6467], ["O", 0.201, 0.0716, 0.8031], ["Mg", 0.3186, 0.3033, 0.6349], ["P", 0.1691, 0.7464, 0.6248], ["O", 0.8045, 0.6687, 0.5086], ["O", 0.9186, 0.9255, 0.9011], ["P", 0.5854, 0.3345, 0.8048], ["Mg", 0.0508, 0.1058, 0.6843], ["Mg", 0.41, 0.4651, 0.6885], ["O", 0.7679, 0.1571, 0.6557], ["O", 0.6717, 0.763, 0.6341], ["O", 0.559, 0.5374, 0.6912], ["O", 0.2314, 0.8124, 0.9052], ["P", 0.4042, 0.2366, 0.5392], ["O", 0.3359, 0.2855, 0.5733], ["O", 0.2432, 0.826, 0.602], ["Mg", 0.2078, 0.0622, 0.6193], ["O", 0.5834, 0.3302, 0.9403], ["O", 0.3517, 0.47, 0.6351]]}, "structure_after_r2scan": {"lattice_angstrom": [[12.219, 0.0, 0.0], [0.0, 12.219, 0.0], [0.0, 0.0, 33.627]], "sites_fractional": [["In", 0.9838, 0.9961, 0.4391], ["In", 0.265, 0.2717, 0.4519], ["In", 0.0265, 0.5374, 0.4562], ["In", 0.2333, 0.77, 0.4627], ["In", 0.5433, 0.0232, 0.457], ["In", 0.7354, 0.2545, 0.473], ["In", 0.4641, 0.4863, 0.4517], ["In", 0.7758, 0.7766, 0.4649], ["As", 0.1186, 0.3822, 0.4101], ["As", 0.3876, 0.1267, 0.4135], ["As", 0.1307, 0.8757, 0.4054], ["As", 0.363, 0.6411, 0.4115], ["As", 0.6243, 0.3738, 0.416], ["As", 0.8528, 0.1402, 0.4076], ["As", 0.6353, 0.8716, 0.4121], ["As", 0.8754, 0.6363, 0.4128], ["In", 0.9959, 0.2501, 0.3641], ["In", 0.2589, 0.0069, 0.3634], ["In", 0.9992, 0.7477, 0.3624], ["In", 0.251, 0.5047, 0.3646], ["In", 0.5066, 0.2524, 0.3645], ["In", 0.7483, 0.9991, 0.3626], ["In", 0.4995, 0.7499, 0.3652], ["In", 0.7504, 0.5006, 0.3667], ["As", 0.125, 0.125, 0.3179], ["As", 0.375, 0.375, 0.3179], ["As", 0.125, 0.625, 0.3179], ["As", 0.375, 0.875, 0.3179], ["As", 0.625, 0.125, 0.3179], ["As", 0.875, 0.375, 0.3179], ["As", 0.625, 0.625, 0.3179], ["As", 0.875, 0.875, 0.3179], ["In", 0.0, 0.0, 0.2725], ["In", 0.25, 0.25, 0.2725], ["In", 0.0, 0.5, 0.2725], ["In", 0.25, 0.75, 0.2725], ["In", 0.5, 0.0, 0.2725], ["In", 0.75, 0.25, 0.2725], ["In", 0.5, 0.5, 0.2725], ["In", 0.75, 0.75, 0.2725], ["As", 0.125, 0.375, 0.2271], ["As", 0.375, 0.125, 0.2271], ["As", 0.125, 0.875, 0.2271], ["As", 0.375, 0.625, 0.2271], ["As", 0.625, 0.375, 0.2271], ["As", 0.875, 0.125, 0.2271], ["As", 0.625, 0.875, 0.2271], ["As", 0.875, 0.625, 0.2271], ["In", 0.0, 0.25, 0.1817], ["In", 0.25, 0.0, 0.1817], ["In", 0.0, 0.75, 0.1817], ["In", 0.25, 0.5, 0.1817], ["In", 0.5, 0.25, 0.1817], ["In", 0.75, 0.0, 0.1817], ["In", 0.5, 0.75, 0.1817], ["In", 0.75, 0.5, 0.1817], ["As", 0.125, 0.125, 0.1363], ["As", 0.375, 0.375, 0.1363], ["As", 0.125, 0.625, 0.1363], ["As", 0.375, 0.875, 0.1363], ["As", 0.625, 0.125, 0.1363], ["As", 0.875, 0.375, 0.1363], ["As", 0.625, 0.625, 0.1363], ["As", 0.875, 0.875, 0.1363], ["In", 0.9913, 0.0063, 0.0915], ["In", 0.2491, 0.2542, 0.0874], ["In", 0.9963, 0.4967, 0.0878], ["In", 0.2559, 0.746, 0.093], ["In", 0.502, 0.9996, 0.09], ["In", 0.7471, 0.2547, 0.0868], ["In", 0.5088, 0.4915, 0.0874], ["In", 0.7552, 0.7422, 0.0902], ["As", 0.1161, 0.371, 0.0399], ["As", 0.3864, 0.1315, 0.0429], ["As", 0.1262, 0.8767, 0.0538], ["As", 0.3639, 0.6152, 0.046], ["As", 0.6163, 0.3592, 0.0384], ["As", 0.873, 0.1168, 0.038], ["As", 0.6183, 0.8603, 0.0463], ["As", 0.867, 0.6161, 0.0399], ["In", 0.0197, 0.2229, 0.9914], ["In", 0.2283, 0.0194, 0.0105], ["In", 0.0352, 0.7254, 0.0116], ["In", 0.243, 0.5, 0.9934], ["In", 0.4298, 0.2332, 0.9732], ["In", 0.7515, 0.9665, 0.9998], ["In", 0.4941, 0.7302, 0.0016], ["In", 0.7213, 0.5004, 0.9905], ["Mg", 0.1249, 0.1921, 0.7713], ["Mg", 0.9334, 0.1536, 0.5852], ["Mg", 0.3196, 0.8279, 0.6513], ["Mg", 0.4105, 0.0447, 0.6018], ["O", 0.6063, 0.1593, 0.6073], ["Mg", 0.3086, 0.4182, 0.5341], ["O", 0.9724, 0.9405, 0.6913], ["Mg", 0.8927, 0.098, 0.7947], ["O", 0.7655, 0.4882, 0.9313], ["Mg", 0.623, 0.1587, 0.9301], ["O", 0.5377, 0.541, 0.5017], ["O", 0.5745, 0.5914, 0.9777], ["Mg", 0.0216, 0.801, 0.5086], ["O", 0.1266, 0.6198, 0.9776], ["Mg", 0.4237, 0.5509, 0.6072], ["O", 0.4494, 0.9177, 0.6334], ["Mg", 0.8035, 0.615, 0.8966], ["O", 0.3544, 0.5577, 0.5558], ["O", 0.0861, 0.1147, 0.4723], ["Mg", 0.6392, 0.1627, 0.5495], ["Mg", 0.2824, 0.2981, 0.8419], ["O", 0.6056, 0.3747, 0.7741], ["Mg", 0.4473, 0.1797, 0.6911], ["O", 0.8056, 0.1538, 0.7407], ["Mg", 0.2651, 0.0596, 0.6991], ["O", 0.144, 0.1618, 0.7138], ["O", 0.9319, 0.3198, 0.5868], ["O", 0.7636, 0.9238, 0.7464], ["P", 0.8785, 0.6048, 0.5355], ["Mg", 0.5076, 0.0875, 0.7716], ["O", 0.5727, 0.2708, 0.6685], ["P", 0.8724, 0.5515, 0.8127], ["Mg", 0.5182, 0.9382, 0.6866], ["O", 0.4127, 0.0428, 0.823], ["O", 0.0206, 0.0653, 0.6228], ["Mg", 0.7138, 0.0518, 0.71], ["O", 0.4353, 0.2934, 0.806], ["O", 0.9712, 0.2289, 0.7647], ["O", 0.3861, 0.8291, 0.7772], ["O", 0.6648, 0.0062, 0.9503], ["O", 0.1039, 0.5973, 0.6141], ["Mg", 0.2161, 0.4745, 0.775], ["O", 0.3638, 0.3844, 0.9797], ["Mg", 0.679, 0.1, 0.8502], ["O", 0.1815, 0.7238, 0.6679], ["O", 0.9802, 0.9765, 0.7707], ["Mg", 0.5676, 0.4282, 0.5413], ["Mg", 0.4771, 0.4652, 0.949], ["O", 0.3593, 0.1196, 0.7455], ["O", 0.0812, 0.8666, 0.8208], ["O", 0.677, 0.9267, 0.6694], ["O", 0.6968, 0.8751, 0.5135], ["Mg", 0.48, 0.4978, 0.8514], ["O", 0.9402, 0.5093, 0.5131], ["O", 0.1499, 0.8957, 0.5095], ["O", 0.2566, 0.9153, 0.9626], ["Mg", 0.4484, 0.6536, 0.525], ["O", 0.5907, 0.9538, 0.7855], ["O", 0.5655, 0.4755, 0.5968], ["O", 0.1393, 0.9855, 0.9042], ["P", 0.6628, 0.2215, 0.6416], ["Mg", 0.5312, 0.669, 0.6778], ["O", 0.2989, 0.1791, 0.5091], ["O", 0.3328, 0.3009, 0.6963], ["O", 0.4857, 0.7904, 0.9422], ["O", 0.0366, 0.7315, 0.7367], ["Mg", 0.0104, 0.9704, 0.8667], ["O", 0.0291, 0.3019, 0.4974], ["O", 0.7785, 0.6014, 0.8379], ["O", 0.0509, 0.1375, 0.5427], ["O", 0.9571, 0.697, 0.5476], ["O", 0.929, 0.5031, 0.6628], ["O", 0.9805, 0.6066, 0.8224], ["O", 0.9329, 0.698, 0.9184], ["Mg", 0.1615, 0.3274, 0.6999], ["Mg", 0.9697, 0.3544, 0.6449], ["O", 0.8108, 0.8271, 0.9613], ["Mg", 0.377, 0.6852, 0.8105], ["Mg", 0.3826, 0.7644, 0.8947], ["O", 0.3272, 0.5489, 0.9328], ["O", 0.9407, 0.231, 0.6884], ["P", 0.9151, 0.8152, 0.9357], ["O", 0.7929, 0.0832, 0.5672], ["Mg", 0.8996, 0.8412, 0.7286], ["O", 0.9462, 0.1071, 0.8497], ["P", 0.4015, 0.8013, 0.7331], ["O", 0.5978, 0.9467, 0.573], ["Mg", 0.2086, 0.6149, 0.5381], ["O", 0.2192, 0.6339, 0.7867], ["O", 0.1103, 0.6636, 0.4872], ["O", 0.1607, 0.4612, 0.5529], ["O", 0.8901, 0.15, 0.4962], ["O", 0.4285, 0.6953, 0.6342], ["O", 0.3261, 0.4341, 0.8684], ["O", 0.5861, 0.3638, 0.8479], ["O", 0.2121, 0.314, 0.7895], ["P", 0.5843, 0.8794, 0.5346], ["Mg", 0.1093, 0.8575, 0.7015], ["O", 0.4828, 0.7713, 0.8501], ["O", 0.5556, 0.0747, 0.7135], ["Mg", 0.5269, 0.7984, 0.6078], ["O", 0.8464, 0.5612, 0.7668], ["Mg", 0.5111, 0.955, 0.9298], ["Mg", 0.6301, 0.6976, 0.8362], ["O", 0.0138, 0.7677, 0.6273], ["O", 0.2675, 0.0032, 0.5723], ["Mg", 0.7863, 0.3837, 0.5777], ["Mg", 0.9614, 0.5363, 0.7189], ["O", 0.1744, 0.912, 0.7541], ["O", 0.8395, 0.359, 0.7301], ["P", 0.7113, 0.9186, 0.7881], ["Mg", 0.7184, 0.8891, 0.9042], ["P", 0.0118, 0.1802, 0.5018], ["Mg", 0.3438, 0.2903, 0.7557], ["O", 0.7687, 0.0081, 0.8139], ["O", 0.6966, 0.318, 0.5325], ["Mg", 0.9313, 0.6107, 0.6222], ["Mg", 0.7996, 0.0125, 0.5144], ["O", 0.1333, 0.3331, 0.6425], ["Mg", 0.0803, 0.7072, 0.7965], ["O", 0.7289, 0.209, 0.8903], ["Mg", 0.6583, 0.3863, 0.9026], ["O", 0.6623, 0.1059, 0.4922], ["Mg", 0.1422, 0.1544, 0.9179], ["O", 0.3631, 0.9017, 0.7085], ["Mg", 0.5101, 0.5075, 0.7561], ["O", 0.3167, 0.4189, 0.4746], ["Mg", 0.187, 0.0532, 0.5233], ["Mg", 0.506, 0.9179, 0.8348], ["O", 0.5222, 0.7874, 0.719], ["Mg", 0.0231, 0.3914, 0.5455], ["O", 0.902, 0.8952, 0.4837], ["O", 0.4616, 0.1108, 0.93], ["O", 0.3406, 0.9329, 0.8964], ["Mg", 0.6017, 0.4302, 0.6499], ["Mg", 0.959, 0.9183, 0.6349], ["O", 0.4502, 0.3171, 0.5255], ["O", 0.6106, 0.1893, 0.8063], ["Mg", 0.1834, 0.6428, 0.7265], ["Mg", 0.3723, 0.0892, 0.8778], ["O", 0.1573, 0.5453, 0.8908], ["Mg", 0.8889, 0.2038, 0.8896], ["O", 0.8131, 0.7666, 0.6852], ["P", 0.2301, 0.9072, 0.9186], ["O", 0.3624, 0.4566, 0.7504], ["Mg", 0.1011, 0.6674, 0.9231], ["O", 0.2569, 0.1931, 0.8817], ["Mg", 0.3076, 0.0002, 0.7834], ["P", 0.0937, 0.951, 0.7866], ["O", 0.72, 0.8072, 0.8067], ["O", 0.8401, 0.5486, 0.5749], ["O", 0.6945, 0.7329, 0.8937], ["Mg", 0.2588, 0.8561, 0.5505], ["O", 0.3411, 0.6981, 0.7204], ["O", 0.5444, 0.7662, 0.5493], ["O", 0.1221, 0.4837, 0.7251], ["O", 0.3136, 0.7395, 0.5155], ["O", 0.5498, 0.5215, 0.9007], ["O", 0.7255, 0.3253, 0.6282], ["O", 0.4622, 0.1289, 0.5529], ["O", 0.6005, 0.9796, 0.8775], ["O", 0.8654, 0.4268, 0.8203], ["O", 0.1649, 0.142, 0.9765], ["Mg", 0.1859, 0.4602, 0.6122], ["O", 0.8064, 0.8725, 0.6199], ["Mg", 0.584, 0.6627, 0.924], ["O", 0.5149, 0.5895, 0.8053], ["O", 0.0178, 0.836, 0.9605], ["P", 0.8883, 0.2448, 0.7301], ["Mg", 0.7119, 0.0144, 0.611], ["P", 0.2804, 0.5372, 0.8901], ["O", 0.3358, 0.6295, 0.8658], ["O", 0.9957, 0.2192, 0.9309], ["Mg", 0.7638, 0.4139, 0.7747], ["O", 0.1942, 0.9468, 0.6634], ["O", 0.4967, 0.9255, 0.5065], ["O", 0.3361, 0.1262, 0.6467], ["P", 0.7401, 0.8222, 0.6553], ["O", 0.1532, 0.0544, 0.8026], ["Mg", 0.2987, 0.2853, 0.6367], ["P", 0.1284, 0.7154, 0.6263], ["O", 0.7868, 0.6483, 0.5094], ["O", 0.8982, 0.8968, 0.9008], ["P", 0.5603, 0.3044, 0.8093], ["Mg", 0.0262, 0.0912, 0.6827], ["Mg", 0.3773, 0.4555, 0.6923], ["O", 0.7404, 0.1354, 0.6588], ["O", 0.6514, 0.7416, 0.6409], ["O", 0.5345, 0.5162, 0.6942], ["O", 0.2074, 0.7872, 0.9072], ["P", 0.3832, 0.2198, 0.5415], ["O", 0.3136, 0.2683, 0.5754], ["O", 0.2072, 0.7676, 0.5963], ["Mg", 0.1845, 0.0466, 0.6192], ["O", 0.5665, 0.3124, 0.9448], ["O", 0.3302, 0.452, 0.6366]]}, "definitions": "The barrier for holes is the channel's valence edge less the insulator's, and that for electrons is the insulator's conduction edge less the channel's. By our own rule, the glass's valence edge passes over one filled level for every 20 anions, which in oxides usually puts it 0.2 to 0.7 eV under the highest, and with nitrogen can put it further. Its conduction edge passes over up to as many empty levels that are spread over fewer than ten atoms.", "run_times": ["r²SCAN and HSE06 on the channel's crystal in our DFT code (8 atoms): 52 s on 16 vCPUs (AMD EPYC).", "melt, quench and vibrations of the glass with PET-MAD, 6 runs (115 atoms): 2,788 to 2,899 s each on 4 vCPUs (AMD EPYC).", "r²SCAN relaxation of the glass in our DFT code, 6 runs (115 atoms): 151 to 711 s each on 16 vCPUs (AMD EPYC, Intel Xeon).", "levels of the glass in our DFT code, once with HSE06 and twice with dielectric-dependent PBE0, 6 runs (115 atoms): 219 to 520 s each on 16 vCPUs (AMD EPYC, Intel Xeon).", "melt and quench of the insulator on the channel with PET-MAD, 10 runs (284 atoms): 658 to 1,553 s each on 16 vCPUs (AMD EPYC, Intel Xeon).", "r²SCAN relaxation of the stack in our DFT code, 10 runs (284 atoms): 300 to 1,364 s each on 16 vCPUs (AMD EPYC, Intel Xeon)."]}